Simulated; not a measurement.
{"formula": "GeTe", "space_group": "Fm-3m", "property": "relaxed structure and ground state", "method": {"name": "HSEsol", "program": "dft", "in_general": "The crystal is relaxed with density functional theory in a plane-wave PAW code, using HSEsol, a hybrid of PBEsol with a quarter of exact exchange at short range, with spin. DFT starts from a learned potential's guess (PET-MAD or PET-OMat) where that lies near the starting structure, and from the starting structure too where the guess goes far. A few collinear magnetic orders are tried wherever a moment survives, and the relaxation keeps the starting symmetry unless such an order lowers it. All this is at 0 K, for perfectly ordered crystals, without zero-point energy, spin–orbit coupling, a Hubbard U or long-range dispersion forces. Here r²SCAN relaxes each crystal first and searches its magnetic orders. HSEsol then relaxes it again on a coarser k-mesh, and its energy is corrected to the usual mesh by the change that r²SCAN shows between the two. In HSE06, where we tested it, that leaves an error of about 2 meV per atom in an insulator, and up to 20 in a metal. Where both functionals give a crystal no moments and a gap of over 0.15 eV, and r²SCAN shows that the coarser mesh displaces its structure, that is corrected in the same way.", "caveats": ["Spin–orbit coupling, which is left out, may narrow or close this gap. In our tests on 257 tellurides, pooled over methods from PBE and r²SCAN to hybrids and G₀W₀, it took 0.2 eV off the gap in the median, and up to 0.6.", "HSEsol keeps HSE06's screening length, which HSE06's authors chose partly by its agreement with 13 solids' measured band gaps, and this crystal may have been among them.", "At room temperature the crystal is rhombohedral, so a measurement may be of that form and not of this one."]}, "values": {"volume_Å3_per_atom": 25.59, "density_g_per_cm3": 6.5, "formation_energy_eV_per_atom": -0.047, "band_gap_eV": 0.32, "least_direct_gap_eV": 0.32, "magnetic_order": "none"}, "structure": {"cell": {"a": 5.894}, "sites": [["Ge", "4a", 0, 0, 0], ["Te", "4b", 0.5, 0.5, 0.5]], "relaxed_in": "HSEsol", "starting_structure": "a calculated one from the Materials Project", "before_relaxation": {"space_group": "Fm-3m", "cell": {"a": 6.009}, "sites": [["Ge", "4a", 0, 0, 0], ["Te", "4b", 0.5, 0.5, 0.5]]}}, "notes_on_the_results": {"notes": ["Relaxed GeTe: space group Fm-3m, 2 atoms in the primitive cell, 25.59 Å³ per atom, 6.50 g/cm³", "Neighbours: Ge has 6 Te at 2.95 Å [GeTe₆ octahedron]. Te has 6 Ge at 2.95 Å.", "Formation energy: −0.047 eV per atom, from Ge (space group Fd-3m) and trigonal Te (space group P3_121).", "Magnetism: no moments.", "r²SCAN had relaxed the crystal to 26.68 Å³ per atom.", "Band gap (HSEsol): 0.32 eV, direct, at L. Spin–orbit coupling, which is left out, may narrow or close this gap. In our tests on 257 tellurides, pooled over methods from PBE and r²SCAN to hybrids and G₀W₀, it took 0.2 eV off the gap in the median, and up to 0.6. On this structure r²SCAN has no gap."]}, "run_times": {"this_calculation": ["r²SCAN single point, 9 runs (2 atoms): from 1 s (5×5×5 k-mesh) to 7 s (6×6×6 k-mesh, spin-polarised) on 4 vCPUs, summing to 28 s.", "r²SCAN relaxation, 3 runs (2 atoms): from 4 s (5×5×5 k-mesh, 4 steps) to 12 s (16×16×16 k-mesh, 5 steps) on 4 vCPUs, summing to 21 s.", "HSEsol relaxation (2 atoms, 5×5×5 k-mesh, 4 steps): 13 s on 16 vCPUs (Intel Xeon).", "HSEsol single point (2 atoms, 5×5×5 k-mesh): 4 s on 16 vCPUs (AMD EPYC).", "r²SCAN single point with band energies, 4 runs (2 atoms, 1,024 k-points): from 2 s (bands at 15 k-points) to 8 s (bands at 413 k-points) on 4 vCPUs (Intel Xeon), summing to 16 s.", "HSEsol single point with band energies, 6 runs (2 atoms, 7×7×7 k-mesh): from 10 s (bands at 3 k-points) to 23 s (bands at 5 k-points) on 16 vCPUs, summing to 87 s.", "Together these used 32 vCPU-minutes."]}}